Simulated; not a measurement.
{"formula": "SrIrAl", "space_group": "P4/nmm", "property": "orbital make-up of the electronic states", "method": {"name": "r²SCAN, with Löwdin's projections of the states", "program": "our DFT code", "known_error": "In our tests on 61 crystals, our DFT code and VASP agreed within 0.05 eV on a centre and 1 point on a share nine times in ten, but another choice of orbitals often changes a share by 10 to 60% of itself, and typically moves a centre by 0.1 eV, or by 0.3 for an early metal's d and 0.7 for a metal's p."}, "notes": ["Our DFT code projects the states on free atoms' orbitals, made orthogonal by Löwdin's method, and our own script averages over energy, so counts and shares are approximate.", "A shell's centre is the mean energy of the middle 80% of its filled states, over all its element's atoms, and its marks are the means around their 10% and 90% points. Its count includes its share of the bonds, so a formally empty shell has one too.", "Energies are from the Fermi level, and states are counted down to −12 eV, or −17 for Al 3p. A shell may have gaps between its marks, so its centre is a mean and needn't be a level. Weight in a distant band can pull a mark far out, and the centre too.", "Densities of states are of both spins, and are converged to about 5%, except beside narrow peaks and in dips. Those at the Fermi level are averaged over about 0.1 eV, so beside a steep edge they take in its tail.", "The rest of the states lies in shells that aren't named, such as most elements' outer s, or in no orbital, as between the atoms. Most metals' empty p shells aren't projected on, so their neighbours' counts and shares take in part of that weight.", "The empty d shell of Sr is projected on for the shares, and not for the counts.", "The d shell of Sr is wide enough to take in part of the neighbours' states, so its weight at the Fermi level can be too high.", "These states are calculated without spin–orbit coupling, which would split Ir 5d."], "values": {"filled_shells": {"Ir 5d": {"electrons_per_atom": 8.5, "centre_eV": -2.41, "lower_mark_eV": -3.9, "upper_mark_eV": -1.5}, "Al 3p": {"electrons_per_atom": 2.1, "centre_eV": -3.75, "lower_mark_eV": -6.8, "upper_mark_eV": -0.8}}, "states_at_the_fermi_level_per_eV_per_atom": 0.36, "mean_states_per_eV_per_atom_in_ranges_from_the_fermi_level": {"−1.5 to 0 eV": 0.42, "−0.3 to 0 eV": 0.46, "0 to 0.3 eV": 0.35, "0 to 1.5 eV": 0.53}, "shares_at_the_fermi_level_percent": {"Al 3p": 31, "Ir 5d": 27, "Sr 4d": 22, "the rest": 20}, "states_at_the_fermi_level_per_eV_per_atom_of_its_element": {"Sr 4d": 0.24, "Ir 5d": 0.29, "Al 3p": 0.33}}, "structure": {"origin_choice": 2, "cell": {"a": 4.225, "c": 7.6}, "sites": [["Sr", "2c", 0.25, 0.25, 0.3407], ["Ir", "2c", 0.25, 0.25, 0.8201], ["Al", "2a", 0.75, 0.25, 0]], "relaxed_in": "r²SCAN", "starting_structure": "a calculated one from the Alexandria database"}, "ground_state": {"method": "r²SCAN", "program": "our DFT code", "energy_above_hull_meV_per_atom": 33, "magnetic_order": "none"}, "notes_on_the_results": {"notes": ["Within 1.5 eV of the Fermi level the density of states, per eV and atom and averaged over about 0.1 eV, is highest (0.75) at −1.00 eV. It stays above half of that from −1.28 to −0.68 eV. Within 1.5 eV of the Fermi level it is lowest (0.19) at the lower end of that range."]}, "run_times": {"this_property": ["Our DFT code, r²SCAN single point with density of states, 2 runs (6 atoms, 405 k-points, 2,304-point k-mesh for the density of states): 28 to 31 s each on 4 vCPUs (AMD EPYC).", "Of these, the runs added for the analysis of the shells (methods run: r²SCAN) used 2.1 vCPU-minutes.", "Of these, the runs added for the analysis of the Fermi level (methods run: r²SCAN) used 1.9 vCPU-minutes.", "A calculation may also rest on runs that weren't added for it."]}}